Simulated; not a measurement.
{"formula": "BaV2O6", "space_group": "C2/m", "property": "surface energy and band edges", "of": {"face": "(0 1 0)", "termination": "BaV2O6, with BaV2O6 at 1.88 Å beneath it as cut"}, "method": {"name": "r²SCAN on a slab, with HSE06 for the band edges that are marked so", "program": "dft", "known_error": "In our tests on ten faces, ionisation energies were on average 0.4 eV off in HSE06 and 0.8 in r²SCAN, and up to 1.1 and 1.7 too low (MgO), and seven faces' affinities 0.3 and 0.4 eV off on average, and up to 0.9 and 1.2; the surface energy is untested."}, "notes": ["The band edges are the crystal's own, and leave out the face's states in the gap.", "The cut breaks 5.0 Ba–O (2.63 Å) and 5.0 V–O (1.95 Å) bonds per nm², for the two new faces together.", "The slab is bare and stoichiometric. A learned potential (PET-OMat) chose its cut and starting positions, from which r²SCAN relaxed it, with its middle held. A reconstruction may have been missed.", "The remaining notes are on the crystal's structure and ground state.", "In our tests on thirteen oxides of pentavalent V, the gap in r²SCAN was from 13% narrower than the measured one to 30% wider, and more often wider."], "caution": "Some of these results are doubtful; see the notes after them.", "structure": {"cell": {"a": 11.027, "b": 3.754, "c": 7.477, "beta": 102.52}, "sites": [["Ba", "2a", 0, 0, 0], ["V", "4i", 0.2341, 0, 0.6564], ["O", "4i", 0.0984, 0, 0.7062], ["O", "4i", 0.2485, 0, 0.4015], ["O", "4i", 0.3436, 0, 0.8507]], "relaxed_in": "r²SCAN", "starting_structure": "a guess, made by putting other elements into another crystal's structure, and relaxing or resizing it with learned potentials", "slab": {"atoms": 81, "thickness_A": 16.9, "surface_cell": {"a": 7.48, "b": 11.03, "gamma": 77.5}}}, "values": {"surface_energy_J_per_m2": 0.33, "ionisation_energy_eV": 7.03, "electron_affinity_eV": 3.77, "ionisation_energy_hse06_eV": 7.76, "electron_affinity_hse06_eV": 3.24, "gap_at_face_eV": 2.92, "filled_surface_states_above_valence_top_eV": 0.34, "tensile_surface_stress_averaged_over_directions_N_per_m": 0.6, "outer_atoms_move_out_from_slab_middle_A": {"Ba": 0.27, "O": {"least": 0.01, "greatest": 0.32}, "V": -0.18}}, "ground_state": {"method": "r²SCAN", "program": "dft", "energy_above_hull_meV_per_atom": 72, "magnetic_order": "none"}, "notes_on_the_results": {"notes": ["The surface stress isn't converged with thickness: a thinner slab gives 0.9 N/m.", "The remaining notes are on the crystal's structure and ground state.", "The crystal lies 72 meV per atom above another structure of this formula, one from the Materials Project in space group C222."]}, "run_times": {"this_property": ["The learned potential PET-OMat, first guess at the structure, which DFT may not use (9 atoms): 11 s on 4 vCPUs (AMD EPYC).", "The learned potential PET-OMat, screening and relaxations of candidate slabs, 4 runs (at most 128 atoms): from 86 s (1 face) to 8.8 min (14 faces) on 16 vCPUs, summing to 14 min.", "r²SCAN relaxation in a fixed cell, 6 runs (cell with vacuum): from 17 s (27 atoms, 10 k-points, 10 steps) to 45 s (81 atoms, 6 k-points, 9 steps) on 16 vCPUs (AMD EPYC), summing to 2.9 min.", "r²SCAN single point, 6 runs (cell with vacuum): from 16 s (54 atoms, 4 k-points) to 21 s (81 atoms, 6 k-points) on 16 vCPUs (AMD EPYC), summing to 1.8 min.", "r²SCAN single point, 5 runs: from 10 s (9 atoms, 84 k-points) to 33 s (27 atoms, 18 k-points, cell with vacuum) on 4 vCPUs (AMD EPYC), summing to 85 s.", "r²SCAN single point with band energies, 3 runs (cell with vacuum): from 40 s (45 atoms, 18 k-points, bands at 32 k-points) to 48 s (81 atoms, 6 k-points, bands at 17 k-points) on 16 vCPUs (AMD EPYC), summing to 2.3 min.", "r²SCAN single point with band energies, 2 runs (9 atoms, bands at 1 k-point): 6 s (36 k-points) and 8 s (48 k-points) on 4 vCPUs (AMD EPYC).", "HSE06 single point with band energies (9 atoms, 36 k-points, bands at 4 k-points): 12 s on 16 vCPUs (AMD EPYC).", "HSE06 single point, 2 runs (cell with vacuum): 31 s (27 atoms, 8 k-points) and 79 s (54 atoms, 4 k-points) on 16 vCPUs (AMD EPYC).", "Together these used 6.3 vCPU-hours.", "These runs were for 3 cuts of its faces together."]}}